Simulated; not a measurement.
{"formula": "Rh3Te4", "space_group": "C2/m", "property": "orbital make-up of the electronic states", "method": {"name": "r²SCAN, with Löwdin's projections of the states", "program": "our DFT code", "known_error": "In our tests on 61 crystals, our DFT code and VASP agreed within 0.05 eV on a centre and 1 point on a share nine times in ten, but another choice of orbitals often changes a share by 10 to 60% of itself, and typically moves a centre by 0.1 eV, or by 0.3 for an early metal's d and 0.7 for a metal's p."}, "notes": ["Our DFT code projects the states on free atoms' orbitals, made orthogonal by Löwdin's method, and our own script averages over energy, so counts and shares are approximate.", "A shell's centre is the mean energy of the middle 80% of its filled states, over all its element's atoms, and its marks are the means around their 10% and 90% points. Its count includes its share of the bonds, so a formally empty shell has one too.", "Energies are from the Fermi level, and states are counted down to −12 eV, or −17 for Te 5s and Te 5p. A shell may have gaps between its marks, so its centre is a mean and needn't be a level. Weight in a distant band can pull a mark far out, and the centre too.", "Densities of states are of both spins, and are converged to about 5%, except beside narrow peaks and in dips. Those at the Fermi level are averaged over about 0.1 eV, so beside a steep edge they take in its tail.", "The rest of the states lies in shells that aren't named, such as most elements' outer s, or in no orbital, as between the atoms. Most metals' empty p shells aren't projected on, so their neighbours' counts and shares take in part of that weight.", "These states are calculated without spin–orbit coupling, which would split Te 5p."], "values": {"filled_shells": {"Rh 4d": {"electrons_per_atom": 8.4, "centre_eV": -2.73, "lower_mark_eV": -5.0, "upper_mark_eV": -1.0}, "Te 5s": {"electrons_per_atom": 1.8, "centre_eV": -12.13, "lower_mark_eV": -13.1, "upper_mark_eV": -8.2}, "Te 5p": {"electrons_per_atom": 4.0, "centre_eV": -4.0, "lower_mark_eV": -6.1, "upper_mark_eV": -1.0}}, "states_at_the_fermi_level_per_eV_per_atom": 0.41, "mean_states_per_eV_per_atom_in_ranges_from_the_fermi_level": {"−1.5 to 0 eV": 0.69, "−0.3 to 0 eV": 0.58, "0 to 0.3 eV": 0.33, "0 to 1.5 eV": 0.49}, "shares_at_the_fermi_level_percent": {"Te 5p": 46, "Rh 4d": 46, "Te 5s": 4, "the rest": 4}, "states_at_the_fermi_level_per_eV_per_atom_of_its_element": {"Rh 4d": 0.44, "Te 5s": 0.03, "Te 5p": 0.34}}, "structure": {"cell": {"a": 13.037, "b": 3.973, "c": 6.873, "beta": 119.12}, "sites": [["Rh", "2a", 0, 0, 0], ["Rh", "4i", 0.2648, 0, 0.2817], ["Te", "4i", 0.1217, 0, 0.4532], ["Te", "4i", 0.3661, 0, 0.0209]], "relaxed_in": "r²SCAN", "starting_structure": "a calculated one from the Materials Project"}, "ground_state": {"method": "r²SCAN", "program": "our DFT code", "energy_above_hull_meV_per_atom": 0, "magnetic_order": "none"}, "notes_on_the_results": {"notes": ["Within 1.5 eV of the Fermi level the density of states, per eV and atom and averaged over about 0.1 eV, is highest (0.96) at the lower end of that range. Within 1.5 eV of the Fermi level it is lowest (0.32) at +0.20 eV."]}, "run_times": {"this_property": ["Our DFT code, r²SCAN single point with density of states (7 atoms, 600 k-points, 3,564-point k-mesh for the density of states): 67 s on 16 vCPUs (Intel Xeon)."]}}